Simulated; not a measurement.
{"material": "amorphous SiO₂/largely crystalline HfO₂ with an oxide layer of Te", "family": "dipole layers between amorphous silica and largely crystalline hafnia", "design": {"dopant": "Te", "codopant": null, "share": 50}, "added_cations_1e14_per_cm2": {"Te": 7.26}, "method": "Learned potentials made this structure. NEP89 quenched the two films, and PET-MAD relaxed them, and then, with every mass set to 25 u, melted the middle of the stack at 5000 K, held it at 3200 K for 4.5 ps, cooled it to 1400 K in 9 ps and then to 100 K, and relaxed it. r²SCAN at 500 eV (PAW, Γ point, dipole correction) then relaxed it for up to 12 steps, towards 0.12 eV/Å. Atoms tagged 0 stayed where the potentials put them, and those tagged 2 moved as one body. The undoped stacks' and crystalline oxides' values were calculated beforehand in the DFT code, with the same PAW files. A threshold shift is the vacuum step of a blank, which is the same stack with a layer of HfO₂, less this stack's.", "check_against_measurements": "This method missed its check: for six elements, differences between mean shifts were 0.32 V off, where 0.25 was allowed and predicting no change gives 0.44. That supports a large change's direction, and not its size. The other quantities are unchecked. No measured shift was compared for Te.", "limits": "There is no silicon channel, gate metal or fixed charge, and the layer was put at the interface by hand. The potentials have no explicit long-range electrostatics. PET-MAD's energies favour large dipoles more than r²SCAN's do, so it probably exaggerates differences between layers. The slab's free faces can set its gap. The melt's height is fixed by an assumed volume for each oxide, which the added thickness mostly repeats.", "note": "This is one small glass. Its step scatters from glass to glass by 0.6 to 1.2 V, depending on the layer, so only the mean of many is a prediction. A state's shares are as the DFT code divides it among the atoms, and another division would give other shares.", "zero_of_the_shifts": "The blank only adds HfO₂ to HfO₂, which should shift nothing, yet its vacuum step lies 0.26 ± 0.05 V from that of the stack with no layer, for an unknown cause. So the zero of these shifts is unsure by about that much, and those from the blank were mostly more negative than the measured ones.", "threshold_shift_of_all_cells_V": {"mean": -0.907, "standard_error": 0.072, "cells": 128, "mean_from_the_stack_with_no_layer": -0.642}, "r2SCAN": {"vacuum_step_hafnia_less_silica_eV": -1.08, "slab_gap_eV": 3.445, "highest_filled_state_shares": {"O": 0.91, "Si": 0.0, "Hf": 0.05, "Te": 0.04}, "lowest_empty_state_shares": {"O": 0.49, "Si": 0.0, "Hf": 0.08, "Te": 0.44}, "threshold_shift_V": -0.334, "largest_force_left_eV_per_angstrom": 0.72, "dopants": {"Te": {"effective_coordination_number": 3.17, "oxygen_bond_angstrom": 1.919, "share_of_its_oxygens_on_Si": 0.09, "share_of_its_oxygens_on_Hf": 0.65}}, "Si_O_Si_bridges": 46, "oxygens_on_one_Si": 4, "O_O_bonds": 0}, "structure_from_the_learned_potentials": {"cell_angstrom": [10.5, 10.5, 30.0], "elements": "O O O O O Si Si O Si Si Si O Si Si O O O Si O Si Si O O Si Si Si O O O O O Si O O O O O O O O Si O O O Si O O O O O O O O Si O O O Si Si O Si Si Si O Si O Si O O O O O Hf O O O Hf O Hf O O O O O O O Hf O O O Hf Hf O O O O Hf O O O O O O Hf Hf O Hf O Hf O O Hf O O Hf Hf O O Hf O Hf O Hf O Hf O Hf O O Hf O Hf O O Hf O O O O O O O Hf Hf O O O Te Te O O Te Te O Te Te O O O O O O O O O O Te Te", "tags": "101011000000111100101101001100010011001110100001010111001011010010110110211222221212112212212221212111111112222111222112211211122212121221211211111111111111111111111111", "positions_angstrom": [[9.622, 7.119, 10.307], [6.463, 9.793, 5.307], [8.388, 5.809, 12.285], [7.145, 3.904, 5.688], [5.703, 5.266, 12.439], [9.287, 0.724, 9.038], [5.062, 9.721, 6.145], [4.737, 3.018, 6.231], [2.286, 0.317, 6.225], [1.471, 7.931, 7.494], [6.609, 5.971, 8.58], [3.157, 4.156, 7.961], [2.128, 5.72, 11.774], [9.617, 5.763, 11.214], [1.211, 8.163, 9.096], [3.087, 4.658, 12.523], [5.326, 6.929, 8.206], [5.747, 4.28, 6.423], [2.459, 7.182, 12.376], [3.699, 2.698, 7.421], [0.013, 8.477, 10.145], [4.823, 3.069, 11.268], [3.79, 0.089, 5.589], [4.616, 4.059, 12.565], [8.681, 3.822, 6.256], [6.807, 9.943, 8.575], [9.713, 9.816, 9.713], [2.427, 9.79, 12.899], [4.597, 8.189, 6.036], [6.177, 4.528, 7.974], [0.676, 4.201, 8.6], [3.93, 2.189, 10.206], [8.748, 3.639, 7.876], [8.982, 10.395, 5.368], [2.628, 1.731, 15.89], [6.784, 5.908, 10.16], [1.889, 9.407, 6.937], [8.011, 6.479, 7.86], [9.813, 2.075, 9.762], [7.647, 0.763, 9.022], [2.156, 4.263, 9.219], [4.516, 2.015, 8.64], [4.851, 3.478, 14.045], [9.978, 0.842, 7.584], [9.97, 1.032, 5.968], [5.452, 10.163, 7.684], [8.366, 7.775, 5.545], [2.48, 2.935, 10.099], [2.732, 6.909, 7.242], [0.494, 8.755, 11.647], [0.962, 0.732, 5.361], [0.81, 8.19, 14.249], [3.634, 0.773, 10.928], [1.534, 8.451, 12.828], [9.45, 2.54, 5.609], [2.49, 1.681, 7.098], [6.698, 7.654, 12.136], [7.912, 9.303, 5.886], [6.295, 9.05, 11.466], [6.454, 9.036, 9.857], [9.066, 6.73, 6.6], [6.872, 6.11, 11.75], [4.341, 6.862, 6.896], [4.889, 5.607, 5.991], [3.768, 10.428, 12.306], [9.337, 5.275, 5.918], [9.762, 3.57, 9.12], [8.336, 7.652, 15.588], [0.046, 7.358, 6.93], [2.378, 5.567, 10.163], [9.244, 4.539, 10.267], [7.828, 9.237, 7.52], [9.59, 9.43, 23.153], [8.897, 1.988, 15.191], [4.197, 0.855, 18.976], [0.203, 0.681, 22.873], [6.921, 7.68, 24.244], [5.77, 2.43, 24.683], [4.331, 2.428, 23.163], [2.962, 9.422, 24.625], [1.981, 3.232, 18.349], [0.518, 5.931, 24.689], [0.846, 8.698, 17.104], [5.771, 5.934, 24.683], [5.587, 2.743, 16.967], [9.37, 2.346, 21.023], [6.922, 4.181, 24.249], [2.961, 5.925, 24.637], [3.894, 9.583, 15.944], [0.203, 4.179, 22.876], [9.587, 2.431, 23.156], [2.867, 7.5, 20.538], [2.925, 0.679, 22.678], [5.45, 4.178, 22.867], [2.962, 2.421, 24.642], [8.824, 3.032, 12.757], [9.589, 5.931, 23.152], [4.191, 2.399, 21.038], [0.518, 2.428, 24.693], [10.221, 2.348, 17.364], [5.87, 6.212, 16.371], [1.013, 8.084, 19.909], [9.205, 0.825, 19.075], [5.608, 2.589, 19.033], [0.088, 6.163, 19.337], [6.64, 0.586, 18.844], [10.316, 9.454, 18.993], [5.452, 7.677, 22.858], [4.333, 5.927, 23.162], [2.928, 7.666, 22.677], [8.209, 2.434, 24.621], [7.941, 7.518, 20.566], [7.505, 3.326, 18.654], [4.096, 5.984, 21.086], [1.67, 7.676, 24.262], [1.668, 4.176, 24.269], [8.178, 4.18, 22.664], [7.356, 4.298, 14.987], [9.839, 8.914, 15.411], [8.178, 0.685, 22.664], [6.919, 0.681, 24.246], [1.75, 5.687, 20.299], [2.892, 0.848, 20.547], [8.209, 9.431, 24.614], [3.128, 4.18, 20.485], [4.496, 4.174, 19.109], [7.888, 0.731, 20.621], [2.926, 4.168, 22.685], [0.519, 9.428, 24.69], [4.335, 9.427, 23.155], [9.273, 9.499, 20.906], [1.67, 0.676, 24.264], [6.664, 9.212, 20.43], [0.206, 7.681, 22.868], [8.071, 4.124, 20.412], [5.77, 9.43, 24.676], [8.21, 5.934, 24.616], [3.723, 9.403, 20.91], [8.18, 7.678, 22.661], [6.802, 2.433, 20.822], [9.428, 6.075, 21.066], [5.448, 0.68, 22.861], [0.238, 2.374, 19.4], [5.474, 4.272, 15.798], [7.261, 10.205, 12.02], [3.457, 4.588, 16.261], [4.333, 0.847, 13.516], [4.41, 0.792, 15.481], [8.565, 1.478, 17.148], [3.287, 7.635, 18.49], [9.188, 10.104, 13.98], [1.96, 3.456, 16.469], [6.43, 7.924, 15.791], [4.769, 9.232, 11.931], [5.411, 9.616, 18.927], [9.054, 3.798, 14.382], [1.715, 2.591, 20.736], [9.146, 7.661, 18.918], [6.649, 8.702, 17.512], [6.69, 10.378, 15.006], [7.016, 5.849, 20.249], [1.071, 6.07, 17.488], [1.221, 0.386, 19.449], [9.886, 4.276, 19.314], [0.519, 5.498, 12.007], [9.444, 10.203, 16.931], [2.285, 7.416, 16.904], [7.69, 0.727, 13.63]]}, "structure_after_r2SCAN": {"cell_angstrom": [10.5, 10.5, 30.0], "elements": "O O O O O Si Si O Si Si Si O Si Si O O O Si O Si Si O O Si Si Si O O O O O Si O O O O O O O O Si O O O Si O O O O O O O O Si O O O Si Si O Si Si Si O Si O Si O O O O O Hf O O O Hf O Hf O O O O O O O Hf O O O Hf Hf O O O O Hf O O O O O O Hf Hf O Hf O Hf O O Hf O O Hf Hf O O Hf O Hf O Hf O Hf O Hf O O Hf O Hf O O Hf O O O O O O O Hf Hf O O O Te Te O O Te Te O Te Te O O O O O O O O O O Te Te", "tags": "101011000000111100101101001100010011001110100001010111001011010010110110211222221212112212212221212111111112222111222112211211122212121221211211111111111111111111111111", "positions_angstrom": [[9.626, 7.287, 10.39], [6.463, 9.793, 5.307], [8.337, 5.958, 12.256], [7.145, 3.904, 5.688], [5.647, 5.301, 12.366], [9.314, 0.772, 9.05], [5.062, 9.721, 6.145], [4.737, 3.018, 6.231], [2.286, 0.317, 6.225], [1.471, 7.931, 7.494], [6.609, 5.971, 8.58], [3.157, 4.156, 7.961], [2.176, 5.675, 11.727], [9.604, 5.878, 11.22], [1.246, 8.155, 9.087], [3.048, 4.546, 12.505], [5.326, 6.929, 8.206], [5.747, 4.28, 6.423], [2.722, 7.094, 12.248], [3.699, 2.698, 7.421], [0.118, 8.559, 10.178], [4.823, 3.036, 11.251], [3.79, 0.089, 5.589], [4.617, 4.05, 12.535], [8.681, 3.822, 6.256], [6.807, 9.943, 8.575], [9.864, 9.924, 9.749], [2.909, 9.553, 12.875], [4.597, 8.189, 6.036], [6.177, 4.528, 7.974], [0.676, 4.201, 8.6], [3.919, 2.153, 10.192], [8.748, 3.639, 7.876], [8.982, 10.395, 5.368], [3.015, 2.311, 15.939], [6.784, 5.952, 10.149], [1.889, 9.407, 6.937], [8.011, 6.479, 7.86], [9.777, 2.148, 9.78], [7.675, 0.758, 9.022], [2.154, 4.216, 9.21], [4.516, 2.015, 8.64], [5.004, 3.598, 14.038], [9.978, 0.842, 7.584], [9.97, 1.032, 5.968], [5.452, 10.163, 7.684], [8.366, 7.775, 5.545], [2.461, 2.877, 10.076], [2.732, 6.909, 7.242], [0.798, 8.814, 11.609], [0.962, 0.732, 5.361], [1.161, 8.075, 14.173], [3.657, 0.711, 10.87], [1.849, 8.373, 12.741], [9.45, 2.54, 5.609], [2.49, 1.681, 7.098], [6.457, 7.707, 12.112], [7.912, 9.303, 5.886], [6.6, 9.199, 11.569], [6.468, 9.166, 9.947], [9.066, 6.73, 6.6], [6.808, 6.195, 11.731], [4.341, 6.862, 6.896], [4.889, 5.607, 5.991], [3.943, 10.644, 12.361], [9.337, 5.275, 5.918], [9.744, 3.638, 9.13], [8.758, 8.014, 15.384], [0.046, 7.358, 6.93], [2.423, 5.512, 10.13], [9.245, 4.716, 10.184], [7.828, 9.237, 7.52], [10.014, 9.948, 22.869], [9.564, 2.24, 14.851], [4.593, 1.327, 18.714], [0.626, 1.198, 22.589], [7.345, 8.197, 23.96], [6.194, 2.948, 24.399], [4.754, 2.946, 22.879], [3.386, 9.939, 24.342], [2.334, 3.91, 18.163], [0.942, 6.448, 24.405], [1.342, 9.144, 16.853], [6.194, 6.451, 24.399], [5.833, 3.098, 16.752], [9.791, 2.866, 20.736], [7.346, 4.698, 23.965], [3.384, 6.442, 24.353], [4.023, 10.143, 15.96], [0.627, 4.696, 22.592], [10.011, 2.948, 22.872], [3.299, 8.002, 20.269], [3.349, 1.196, 22.394], [5.874, 4.696, 22.583], [3.385, 2.938, 24.358], [9.329, 3.441, 12.539], [10.012, 6.448, 22.868], [4.613, 2.916, 20.738], [0.942, 2.945, 24.409], [10.657, 2.833, 17.084], [6.423, 6.556, 15.968], [1.46, 8.59, 19.639], [9.624, 1.333, 18.783], [5.984, 3.117, 18.804], [0.525, 6.659, 19.036], [7.056, 1.099, 18.556], [10.772, 9.957, 18.752], [5.876, 8.194, 22.574], [4.757, 6.444, 22.878], [3.352, 8.184, 22.393], [8.633, 2.952, 24.337], [8.386, 8.054, 20.286], [7.72, 4.084, 18.383], [4.507, 6.477, 20.804], [2.094, 8.193, 23.978], [2.092, 4.693, 23.985], [8.602, 4.698, 22.38], [7.664, 4.213, 14.709], [10.339, 9.166, 15.279], [8.602, 1.202, 22.38], [7.343, 1.198, 23.962], [2.143, 6.215, 20.073], [3.3, 1.356, 20.278], [8.633, 9.948, 24.33], [3.506, 4.696, 20.197], [4.857, 4.688, 18.809], [8.312, 1.238, 20.333], [3.349, 4.686, 22.401], [0.943, 9.946, 24.406], [4.759, 9.944, 22.871], [9.724, 10.013, 20.624], [2.094, 1.194, 23.98], [7.098, 9.76, 20.193], [0.63, 8.198, 22.584], [8.452, 4.686, 20.116], [6.194, 9.948, 24.392], [8.634, 6.452, 24.332], [4.169, 9.916, 20.637], [8.604, 8.196, 22.377], [7.246, 2.93, 20.522], [9.858, 6.601, 20.768], [5.872, 1.198, 22.577], [0.635, 2.896, 19.145], [5.867, 4.612, 15.593], [7.995, 9.808, 12.068], [3.878, 5.166, 16.032], [3.815, 1.312, 13.493], [4.545, 1.303, 15.329], [9.078, 1.856, 16.782], [3.758, 8.108, 18.241], [10.066, 10.359, 13.75], [2.351, 4.117, 16.296], [6.877, 8.336, 15.571], [5.439, 10.033, 12.305], [5.824, 10.142, 18.692], [9.44, 4.09, 14.194], [2.12, 3.083, 20.484], [9.604, 8.165, 18.622], [7.041, 9.058, 17.298], [7.539, 10.697, 14.727], [7.408, 6.425, 20.052], [1.588, 6.562, 17.212], [1.645, 0.912, 19.176], [10.252, 4.796, 19.005], [0.552, 5.668, 11.969], [9.91, 10.607, 16.692], [2.824, 7.926, 16.631], [8.494, 0.808, 13.282]]}, "run_times": ["melt and quench of 2 cells with the learned potential PET-MAD, 64 runs (168 atoms): 2,813 to 6,024 s each on 4 vCPUs (AMD EPYC, Intel Xeon).", "r²SCAN relaxation, 128 runs (168 atoms): 122 to 810 s each on 16 vCPUs (AMD EPYC, Intel Xeon).", "HSE06 single point, 4 runs (168 atoms): 427 to 714 s each on 16 vCPUs (AMD EPYC, Intel Xeon)."]}